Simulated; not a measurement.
{"material": "P4₁2₁2 TeO₂(101) on Im-3m Ta(100)", "what": "A dielectric film's permittivity, and the inverse capacitance of its ideal interface, calculated in r²SCAN+rVV10", "check_against_measurements": "The interface capacitance from this method failed its check against measurements, so it is only an ideal, abrupt interface's and shouldn't be taken for a real device's. On six measured capacitors it did worse than guessing, being about 60 m²/F too low for two of amorphous Al₂O₃, for which sapphire stood in, and from 7 too low to 9 too high for the others. The permittivities were far better than guessing, but also missed the bars that were set beforehand: the static one through a few crystals with soft modes, and the electronic one narrowly.", "cell": {"method": "Both lattices are from r²SCAN+rVV10 in VASP, and the electrode is strained to fit the film. This is the pair's smallest fit, whose faces needn't be those that would grow. The learned potential PET-MAD, with D3's dispersion, relaxed 32 placings and chose the endings and how the two lie. r²SCAN+rVV10 in our DFT code then relaxed the stack to 0.01 eV/Å, within any symmetry that it nearly had, and with the electrode's last 3 Å held where that potential left it. The DFT runs have no spin. It wasn't searched for unstable modes, and nothing tests whether the two would react.", "film": {"bulk_lattice_lengths_A": [4.776, 4.776, 7.6], "atoms": 72, "thickness_between_outer_atoms_A": 24.7, "plane_at_the_interface_before_relaxing": "2 O and 1 Te"}, "electrode": {"bulk_lattice_lengths_A": [3.294, 3.294, 3.294], "atoms": 24, "thickness_between_outer_atoms_A": 8.3, "plane_at_the_interface_before_relaxing": "4 Ta", "strain_in_the_plane": "+2.5% and −3.7%"}, "shortest_distance_across": "1.97 Å, from the electrode's Ta to the film's O"}, "warnings": ["Some of these results are doubtful; see the notes after them."], "definitions": "The permittivity is along the film's normal. For a film of thickness t, 1/C per area is t/(ε ε₀) plus this one interface's inverse capacitance, and a capacitor's other interface adds its own. t counts from where the film would begin if all its atoms had the density of its middle, and each Å by which that plane is moved into the film adds 11.29/ε m²/F. A negative value only means that the film acts thinner than t. The added oxide thickness is the same quantity in Å of SiO₂. The electrode's imperfect screening is included. A small part of that, the Fermi level's rise within its bands, was worked out from its levels outside the program. Here t counts from 1.15 Å above the electrode's highest atom. Our DFT code's own output counts t from the input's dielectric_boundary, midway between the two sides, and lacks that small part, so it prints another value.", "with_relaxed_ions": {"method": "r²SCAN+rVV10, on 6×3 k-points with 0.15 eV of Gaussian smearing. A charged sheet over the film draws in 3×10¹² electrons per cm², and the values come from a straight line through the potential's change in the film. The ions relax in its field, at 0 K, with the film free along its normal and in shear but clamped in its plane. Constant forces cancel those that the first relaxation left.", "program": "Our DFT code (PAW, 500 eV)", "known_error": "The permittivity was a median of 4% from measurements at room temperature, on 39 crystals, but four of the five measured above 30 came out 18 to 110% too high. The inverse capacitance failed its check, and in trials on about 40 stacks a thicker film, a tighter relaxation or an electrode's finer k-mesh moved it by up to 0.8 m²/F, but for one that then fell into another structure.", "warnings": ["Some of these results are doubtful; see the notes after them."], "why_null": "The film is too thin or uneven for one permittivity, which varies by 4% in its middle.", "errors_from_the_lines_bend_and_any_leak_alone": {"permittivity": 0.8, "inverse_capacitance_m2_per_F": 0.2}, "static_permittivity": null, "inverse_interface_capacitance_m2_per_F": 1.1, "added_oxide_thickness_A": 0.4, "notes_on_the_results": {"warnings": ["The gate stack's results may be inaccurate because the permittivity varies by 3.6% near the middle of the film. Use a thicker film of one material."]}}, "with_frozen_ions": {"method": "r²SCAN+rVV10, on 6×3 k-points with 0.15 eV of Gaussian smearing. A charged sheet over the film draws in 3×10¹² electrons per cm², and the values come from a straight line through the potential's change in the film. The ions are frozen.", "program": "Our DFT code (PAW, 500 eV)", "known_error": "The permittivity was 5% too high on average, against 36 measured crystals. This inverse capacitance wasn't compared with measurements. A k-mesh twice as fine moved it by up to 0.3 m²/F on ten electrodes. VASP repeated it within 0.5 on five of the six stacks that had a value in both codes.", "errors_from_the_lines_bend_and_any_leak_alone": {"permittivity": 0.02, "inverse_capacitance_m2_per_F": 0.1}, "electronic_permittivity": 5.27, "inverse_interface_capacitance_m2_per_F": 0.0, "added_oxide_thickness_A": 0.0}, "bulk_crystal": {"method": "The dielectric response of the film's bulk crystal in r²SCAN+rVV10, along the film's normal, at 0 K and in a fixed cell", "program": "our DFT code", "known_error": "Against measurements, the electronic value was 5% too high on average (41 crystals). The static one was a median of 5% off (43), but up to 60% too high where a mode is soft, and over three times too high in rutile.", "pressure_at_this_lattice_GPa": 0.4, "static_permittivity": 21.9, "electronic_permittivity": 5.22}, "structure": {"about": "As relaxed above. The first 72 atoms are the film's.", "cell_in_the_plane_A": [[4.776, 0.0], [0.0, 8.976]], "symbols": "Te O O O Te O O Te O O O Te Te O O O Te O O Te O O O Te Te O O O Te O O Te O O O Te Te O O O Te O O Te O O O Te Te O O O Te O O Te O O O Te Te O O O Te O O Te O O O Te Ta Ta Ta Ta Ta Ta Ta Ta Ta Ta Ta Ta Ta Ta Ta Ta Ta Ta Ta Ta Ta Ta Ta Ta", "positions_A": "4.70 5.08 39.05; 0.68 3.03 38.93; 3.86 6.83 39.17; 4.03 0.57 38.67; 2.67 8.28 38.36; 3.32 4.35 37.99; 1.01 5.75 37.58; 0.15 1.99 37.46; 1.56 0.76 37.23; 1.58 3.20 36.29; 3.07 7.63 36.63; 2.24 4.93 36.31; 4.63 7.95 35.17; 0.65 5.36 34.97; 4.10 0.77 34.99; 3.61 3.40 34.47; 2.48 1.89 34.19; 3.43 7.06 34.02; 1.05 8.39 33.49; 0.09 4.65 33.30; 1.22 3.17 33.05; 1.71 5.71 32.44; 3.04 1.30 32.47; 2.24 7.52 32.31; 4.63 1.54 31.11; 0.67 7.80 30.94; 4.11 3.35 30.93; 3.62 5.92 30.37; 2.49 4.43 30.07; 3.48 0.64 29.91; 1.10 2.00 29.44; 0.10 7.19 29.24; 1.24 5.70 28.95; 1.71 8.28 28.40; 3.06 3.81 28.38; 2.26 1.11 28.25; 4.64 4.10 27.00; 0.66 1.39 26.87; 4.10 5.90 26.89; 3.63 8.48 26.34; 2.51 7.00 26.03; 3.48 3.22 25.80; 1.09 4.58 25.33; 0.11 0.75 25.18; 1.24 8.25 24.89; 1.69 1.86 24.33; 3.14 6.39 24.36; 2.23 3.66 24.14; 4.57 6.63 22.87; 0.58 3.91 22.79; 4.10 8.45 22.72; 3.52 2.04 22.17; 2.45 0.51 21.91; 3.21 5.78 21.89; 0.77 6.85 20.92; 0.08 3.30 21.07; 1.12 1.77 20.78; 1.75 4.24 20.27; 2.96 8.78 20.24; 2.23 6.05 20.03; 4.65 0.18 18.91; 1.26 6.10 18.18; 3.67 1.86 18.69; 3.89 4.32 18.11; 2.26 2.67 17.67; 3.83 8.08 17.70; 1.20 1.09 17.54; 4.54 5.73 17.09; 0.74 4.52 15.77; 3.62 5.54 14.50; 2.93 2.43 15.83; 1.63 7.98 15.54; 4.10 1.14 6.00; 1.71 1.14 7.46; 4.10 1.13 9.12; 1.72 1.13 10.87; 4.13 1.18 12.56; 1.92 1.41 14.20; 4.10 5.63 6.00; 1.71 5.63 7.46; 4.10 5.63 9.12; 1.72 5.65 10.79; 4.11 5.59 12.34; 1.68 5.48 14.15; 1.71 3.38 6.00; 4.10 3.38 7.46; 1.71 3.37 9.11; 4.11 3.35 10.81; 1.72 3.40 12.42; 4.12 3.44 14.25; 1.71 7.87 6.00; 4.10 7.87 7.46; 1.71 7.89 9.12; 4.09 7.89 10.88; 1.67 7.89 12.50; 4.03 7.76 14.03"}, "notes_on_the_results": {"warnings": ["At the interface, 4 O and 1 Te of the film's atoms lost at least half of their bonds within it."]}, "run_times": ["structure search with the learned potential PET-MAD and D3 (96 atoms): 313 s on 16 vCPUs (AMD EPYC).", "r²SCAN+rVV10 relaxation of the stack in our DFT code (96 atoms): 1,550 s on 16 vCPUs (AMD EPYC).", "r²SCAN+rVV10 gating of the stack with frozen ions in our DFT code (96 atoms): 675 s on 16 vCPUs (AMD EPYC).", "r²SCAN+rVV10 gating of the stack with relaxed ions in our DFT code (96 atoms): 2,176 s on 32 vCPUs (AMD EPYC).", "r²SCAN+rVV10 dielectric response of the bulk crystal in our DFT code (12 atoms): 99 s on 16 vCPUs (AMD EPYC)."]}